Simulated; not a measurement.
{"property": "XPS core-level shifts at a defect", "host": "β-Si₃N₄", "formula": "Si3N4", "space_group": "P6_3/m", "defect": "N on a site of Si", "symbol": "N_Si(+1)", "charge": 1, "series": ["Core-level shifts of the host's atoms around native defects in β-Si₃N₄"], "method": "Every value is calculated by DFT, and not measured, in the plane-wave PAW program VASP 6.6.1. The cell has 168 sites, on a lattice from r²SCAN in our DFT code, with one mean-value k-point, a cutoff of 410 eV and the PAW files N and Si_GW. The start is the lowest state of this charge in an earlier search of many sites, shapes and spins, in r²SCAN and HSE06. Its relaxation is in the meta-GGA r²SCAN, as a closed shell. That state's bonds, charges and core levels are used to choose at most three atoms, within 5.5 Å of the defect. On that structure, r²SCAN, the screened hybrid HSE06 and the GGA PBEsol give each one's binding energy as the difference of two total energies (ΔSCF), without and with a whole core hole. Its electron leaves the cell, the valence electrons relax, and the atoms and the other core electrons are held. The hole has no spin, and there is no spin–orbit coupling. Such an energy holds a constant of the PAW file, so only its shift is given, from a reference in the same supercell. Our own code aligns each cell with the perfect one by its far atoms' core levels, and takes out the potential of a charged defect's images, as Kumagai and Oba's point charges (Phys. Rev. B 89, 195205) in the crystal's calculated static permittivity. Bader charges are from critic2, with the smooth valence density summed in the whole density's basins, so they can differ from all-electron ones. The warm-ups start from neutral atoms' density, which in a charged cell draws a harmless warning from VASP's mixer (BRMIX).", "definitions": "A positive shift is to a higher binding energy. It's that between two peaks of one sample, with one Fermi level, in the limit of few defects. A defect that moves the Fermi level also moves all the peaks together, which isn't counted. A charged defect's own potential is counted, with no screening by free carriers or by a nearby defect of the other sign. The initial-state part is from the Kohn–Sham core level in the ground state, and the screening part is the rest, which is negative where the electrons screen the hole better than at the reference. The final state is the one that an SCF with a closed shell reached, and there are no satellites, widths or intensities. Few atoms lie beside a dilute defect, so a shift doesn't show that its peak could be seen. A small v is a vacancy.", "lab_check": "This method missed its lab check, whose mark was a mean miss of 25%. On 36 shifts of a host's atom with one or two known bonds changed, r²SCAN's mean miss was 0.63 eV, or 56% of the measured shifts' mean size (59% in HSE06 and 52% in PBEsol). Of the 34 that were measured at 0.3 eV or more, it gave 33 the right sign and 1 almost no shift, but it gave the smaller shift of Si–H in silicon the wrong sign. All are lines of O, C, Si, Ge or As, so no metal's line was checked, and none was measured at a lone defect in a bulk crystal. They are of the same bond at a surface, at an interface or in a film, where its strain, screening and charge differ. Our shift was too large in 13 of the 14 where our defect was charged (mostly O–H), and too small in 15 of the 22 where it was neutral. On 6 shifts between two forms of a guest, mostly in heavily doped or implanted samples, r²SCAN's mean miss was 2.55 eV (89%), with every sign right. Most of that miss is from two shifts in SiO₂ between forms of opposite charge, which it made about 2.5 times too large.", "known_error": "In our tests in r²SCAN, a cell about twice as large moved 35 shifts at 16 charged defects by a mean 0.02 eV (1.5% of their mean size) and at most 0.08, and 12 shifts at 6 neutral ones by a mean 0.04 eV (6%) and at most 0.15, at a deep defect in silicon. A cutoff of 600 eV with harder PAW files for the light elements moved 20 shifts by a mean 0.01 eV (0.7%). Like atoms' core levels in the perfect cells differ by up to 0.04 eV, and mostly by under 0.01, so a shift of under 0.1 eV means little. Searching 47 defects again, with three times the random moves, found a state that was over 0.1 eV lower at 5 of their 154 stable charges (3%), all in oxides.", "notes": ["In our tests on a few gas molecules, the frozen core of this PAW file for Si made Si 2p shifts about 10% larger than all-electron ΔSCF's in PySCF with bonds to F or Cl, and about 20% with bonds to O."], "lines": [{"line": "N 1s", "atom": "N1", "which": "part of the defect itself, on no site of N's own or sharing one", "neighbours_in_r²SCAN": "4 N at 1.51 to 1.54 Å", "Bader_charge_in_r²SCAN_e": 0.21, "against": "the mean line of N's sites in the perfect crystal", "note": "With the hole the lowest empty level lies only 0.11 eV in PBEsol above the highest filled one, at this k-point. So some charge may have fallen towards that hole, or another final state may lie close by, and this shift is less sure.", "shift_eV": {"r²SCAN": 8.21, "HSE06": 8.55, "PBEsol": 7.96}, "agreement_between_methods": "The three methods agree on the sign. They span 0.59 eV, or 7% of their mean size.", "parts_in_r²SCAN_eV": {"initial_state": 9.17, "screening": -0.96}, "alignment_and_images_included_in_r²SCAN_eV": 0.35, "reference_sites_in_r²SCAN": [{"share": 0.75, "neighbours": "3 Si at 1.73 to 1.74 Å", "Bader_charge_e": -2.31, "shift_from_the_mean_eV": 0.1}, {"share": 0.25, "neighbours": "3 Si at 1.73 Å", "Bader_charge_e": -2.31, "shift_from_the_mean_eV": -0.3}]}, {"line": "Si 2p", "atom": "Si8", "which": "of the Si at and around the defect, the one with the largest initial-state shift, which is on or near a site of its own, 2.9 Å from the nearest part of the defect", "neighbours_in_r²SCAN": "4 N at 1.72 to 1.80 Å", "Bader_charge_in_r²SCAN_e": 3.07, "against": "the line of Si in the perfect crystal", "shift_eV": {"r²SCAN": 0.72, "HSE06": 0.75, "PBEsol": 0.69}, "agreement_between_methods": "The three methods agree on the sign. They span 0.06 eV, or 8% of their mean size.", "parts_in_r²SCAN_eV": {"initial_state": 0.77, "screening": -0.05}, "alignment_and_images_included_in_r²SCAN_eV": 0.33, "reference_sites_in_r²SCAN": [{"neighbours": "4 N at 1.73 to 1.74 Å", "Bader_charge_e": 3.08}]}], "structure_in_r²SCAN": {"shape": "One N lies on a 4-fold site of Si, with 4 N at 1.51 to 1.54 Å.", "largest_force_eV_per_Å": 0.02, "triplet_above_the_closed_shell_at_this_structure_and_k_point_eV": 2.7, "nearest_and_most_shifted_atoms": {"columns": "atom, x, y and z (Å from the defect's middle), Bader charge (e), and initial-state shift (eV; N 1s and Si 2p) from its own site in the perfect crystal, or for one of the defect's own atoms from its reference", "rows": ["N1 0.000 0.000 0.000 +0.21 +9.17", "N2 1.226 -0.889 0.000 -1.41 +2.45", "N3 -1.221 -0.931 0.000 -1.45 +2.41", "N4 -0.036 0.862 1.272 -1.43 +2.38", "N5 -0.035 0.862 -1.272 -1.43 +2.38", "Si6 0.030 -0.023 -2.851 +3.08 +0.72", "Si7 0.029 -0.022 2.851 +3.08 +0.72", "Si8 1.094 -2.682 -0.004 +3.07 +0.77", "Si9 2.930 -0.279 0.002 +3.07 +0.72", "Si10 -2.158 -1.452 -1.464 +3.07 +0.76", "Si11 -2.158 -1.453 1.465 +3.07 +0.76", "Si12 -0.210 2.664 1.391 +3.07 +0.75", "Si13 -0.211 2.665 -1.393 +3.07 +0.76", "N14 2.802 1.422 0.002 -2.31 +0.35", "N15 -1.074 3.151 0.000 -2.31 +0.46", "N16 1.404 -1.032 2.881 -2.31 +0.41"]}, "primitive_cell_Å": ["0.0000 0.0000 -2.9061", "3.8027 -6.5865 0.0000", "-7.6055 0.0000 0.0000"], "supercell_matrix": [[0, 2, 1], [0, 1, -1], [-4, -1, 0]], "nearest_image_Å": 13.2}, "run_times": ["r²SCAN relaxation in VASP, with core levels and a triplet's single point (168 atoms): 872 s on 16 vCPUs (AMD EPYC).", "r²SCAN relaxation of the perfect cell in VASP, with core levels and Bader charges (168 atoms): 447 s on 16 vCPUs (AMD EPYC).", "r²SCAN single point in VASP, and its Bader charges in critic2, 2 runs (168 atoms): 265 to 279 s each on 16 vCPUs (AMD EPYC).", "r²SCAN single points without a core hole and with each, in VASP, from a semilocal warm-up, 3 runs (168 atoms): 382 to 1,328 s each on 16 vCPUs (AMD EPYC).", "HSE06 single point without a core hole, in VASP, from a semilocal warm-up, 2 runs (168 atoms): 684 to 1,143 s each on 16 vCPUs (AMD EPYC, Intel Xeon).", "HSE06 single point with a core hole, in VASP, from a semilocal warm-up, 5 runs (168 atoms): 656 to 873 s each on 16 vCPUs (AMD EPYC, Intel Xeon).", "PBEsol single points without a core hole and with each, in VASP, from a semilocal warm-up, 3 runs (168 atoms): 148 to 533 s each on 16 vCPUs (AMD EPYC, Intel Xeon).", "PBEsol single point without a core hole, in VASP, from a semilocal warm-up (168 atoms): 168 s on 16 vCPUs (AMD EPYC)."]}